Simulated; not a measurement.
{"material": "amorphous Ti₀.₆Si₀.₄O₂ on 4H-SiC", "family": "amorphous insulators on GaN and silicon carbide", "design": {"channel": "4H-SiC", "host": "Ti", "guest": "Si", "share": 0.4, "nitrogen": 0}, "what": "one cell of amorphous Ti₀.₆Si₀.₄O₂", "formula": "Ti21O70Si14", "method": "Quenched from the melt with the learned potential PET-MAD, which also gave the vibrations, and relaxed with its cell in r²SCAN (our DFT code). The gap with vibrations is from one snapshot, so its difference from the gap at rest is noisy. A gap is at Γ. It passes over one filled level for every 20 anions, and up to as many empty ones that are spread over fewer than ten atoms. The optical permittivity is from r²SCAN in VASP.", "check_against_measurements": {"summary": "Barriers for holes were compared with 18 photoemission values from three groups, mostly of simple oxides on GaN. A change of insulator within one group's values was 0.63 eV off, against 1.03 eV for predicting no change, but among the metal oxides alone it was hardly better than predicting no change. Barriers for electrons failed the same check (1.6 eV off, no better than no change), and oxynitrides, the interface's own dipole and the other properties are unchecked.", "properties": {"barrier for holes": {"bar": "missed, with an error in a change of 0.63 eV, where 0.5 was allowed and predicting no change gives 1.03", "least_change_taken_as_resolved": "0.65 eV"}}, "failed": {"barrier for electrons": "an error in a change of 1.63 eV, against a bar of 0.50 and 1.60 for predicting no change"}}, "caveats": ["The hybrid's gaps of these glasses can miss those of real films by about 2 eV either way. Silica's is 9.9 eV against a measured 8.9 (Afanas'ev and Stesmans, 2000), and MgO's barriers on GaN are 2.3 eV for holes and 0.1 for electrons, against a measured 1.2 and 2.8 (Supardan and colleagues, 2019)."], "caution": "Some of these results are doubtful; see the notes after them.", "quench_ps": 13.8, "partly_crystallised": false, "density_g_cm3": 2.5, "optical_permittivity_zz": 3.046, "gap_ev": {"r2scan": 3.782, "hse06": 5.032, "dielectric_dependent_pbe0": 6.604, "dielectric_dependent_pbe0_with_vibrations": 6.548}, "cations": {"Si": {"anions_around": 4.0, "median_bond_angstrom": 1.622}, "Ti": {"anions_around": 4.524, "median_bond_angstrom": 1.824}}, "largest_force_left_ev_angstrom": 0.016, "structure_from_learned_potential": {"lattice_angstrom": [[11.837, 0.0, 0.0], [0.0, 11.837, 0.0], [0.0, 0.0, 11.837]], "sites_fractional": [["Ti", 0.7247, 0.1537, 0.5455], ["O", 0.7134, 0.4494, 0.2323], ["Ti", 0.255, 0.2549, 0.6091], ["Ti", 0.2339, 0.4932, 0.883], ["Si", 0.6174, 0.5213, 0.2964], ["O", 0.2725, 0.4023, 0.5713], ["O", 0.1224, 0.6231, 0.2149], ["Ti", 0.3358, 0.9914, 0.6399], ["Ti", 0.5586, 0.2851, 0.7133], ["O", 0.5568, 0.6846, 0.629], ["Ti", 0.0739, 0.9217, 0.6464], ["O", 0.1959, 0.0167, 0.722], ["O", 0.5027, 0.4531, 0.2672], ["O", 0.6429, 0.8676, 0.8016], ["O", 0.8605, 0.9538, 0.004], ["O", 0.6084, 0.6506, 0.2501], ["O", 0.9877, 0.0388, 0.7377], ["Si", 0.3748, 0.2459, 0.8863], ["O", 0.2983, 0.8964, 0.9627], ["O", 0.4173, 0.9612, 0.7777], ["O", 0.3499, 0.1328, 0.5825], ["Ti", 0.9167, 0.3633, 0.9596], ["O", 0.9424, 0.8478, 0.6205], ["Si", 0.8043, 0.8318, 0.0358], ["Si", 0.3713, 0.9929, 0.9019], ["O", 0.1387, 0.21, 0.5216], ["Ti", 0.8951, 0.7818, 0.4928], ["O", 0.403, 0.2893, 0.761], ["O", 0.3011, 0.4927, 0.1855], ["O", 0.8828, 0.8968, 0.3925], ["O", 0.3589, 0.6909, 0.6893], ["O", 0.3424, 0.5285, 0.4031], ["O", 0.8374, 0.4573, 0.8647], ["O", 0.6657, 0.8437, 0.038], ["Si", 0.1068, 0.1078, 0.435], ["O", 0.1189, 0.1525, 0.9578], ["O", 0.4786, 0.7683, 0.4171], ["Ti", 0.3991, 0.8046, 0.0463], ["Si", 0.2294, 0.5978, 0.1346], ["O", 0.7715, 0.1544, 0.4006], ["O", 0.2066, 0.6203, 0.554], ["O", 0.5706, 0.1351, 0.7586], ["Si", 0.2198, 0.6749, 0.6793], ["Si", 0.8878, 0.138, 0.754], ["O", 0.9715, 0.2309, 0.8102], ["Ti", 0.2884, 0.1952, 0.2485], ["O", 0.8058, 0.7348, 0.9391], ["O", 0.4795, 0.2436, 0.9737], ["Si", 0.8447, 0.4177, 0.2178], ["O", 0.6143, 0.2584, 0.5728], ["O", 0.0946, 0.9917, 0.509], ["O", 0.6646, 0.8971, 0.3007], ["O", 0.6928, 0.017, 0.6037], ["Ti", 0.1083, 0.1371, 0.8056], ["Ti", 0.5163, 0.1263, 0.0672], ["O", 0.6663, 0.1186, 0.0717], ["O", 0.8434, 0.186, 0.6351], ["O", 0.1768, 0.579, 0.7697], ["O", 0.075, 0.3725, 0.9714], ["O", 0.1941, 0.2509, 0.1392], ["Ti", 0.4838, 0.5856, 0.7536], ["O", 0.3189, 0.1197, 0.8899], ["O", 0.8488, 0.81, 0.1644], ["O", 0.3765, 0.5254, 0.8587], ["Ti", 0.7999, 0.0952, 0.9978], ["Si", 0.7227, 0.4832, 0.7948], ["O", 0.658, 0.3606, 0.8003], ["O", 0.8493, 0.0658, 0.2152], ["O", 0.512, 0.4693, 0.6749], ["O", 0.2089, 0.1025, 0.3419], ["O", 0.498, 0.9263, 0.5996], ["Ti", 0.0403, 0.5769, 0.3365], ["O", 0.191, 0.5629, 0.0081], ["Si", 0.2371, 0.5049, 0.4886], ["Si", 0.1597, 0.272, 0.01], ["O", 0.7642, 0.7051, 0.511], ["Si", 0.8726, 0.1651, 0.3087], ["O", 0.8707, 0.2886, 0.2534], ["Ti", 0.4413, 0.7871, 0.5621], ["O", 0.9155, 0.5023, 0.2979], ["O", 0.1472, 0.7896, 0.6912], ["O", 0.8827, 0.4369, 0.0884], ["Ti", 0.8101, 0.9209, 0.2648], ["O", 0.274, 0.3262, 0.9423], ["O", 0.4161, 0.1372, 0.1862], ["Ti", 0.592, 0.9862, 0.7166], ["O", 0.492, 0.7357, 0.9455], ["O", 0.4654, 0.8511, 0.1772], ["O", 0.8761, 0.2255, 0.0135], ["O", 0.4799, 0.0013, 0.9869], ["O", 0.1273, 0.4758, 0.4118], ["O", 0.7896, 0.1, 0.8409], ["O", 0.7513, 0.5177, 0.6645], ["Si", 0.3707, 0.4498, 0.2945], ["O", 0.9926, 0.1412, 0.3694], ["O", 0.3049, 0.8706, 0.5546], ["Ti", 0.5548, 0.7917, 0.2838], ["O", 0.308, 0.7066, 0.117], ["O", 0.333, 0.3203, 0.3224], ["O", 0.1829, 0.2538, 0.7446], ["Ti", 0.6474, 0.757, 0.9071], ["O", 0.636, 0.5223, 0.4323], ["O", 0.6351, 0.588, 0.8374], ["Ti", 0.6702, 0.5975, 0.5611], ["O", 0.9986, 0.6888, 0.4299]]}, "structure_after_r2scan": {"lattice_angstrom": [[12.266, 0.524, 0.207], [0.524, 11.344, 0.092], [0.207, 0.092, 12.049]], "sites_fractional": [["Ti", 0.7324, 0.1655, 0.5577], ["O", 0.7159, 0.4359, 0.2617], ["Ti", 0.2248, 0.2618, 0.5949], ["Ti", 0.2813, 0.49, 0.8661], ["Si", 0.6113, 0.5167, 0.3086], ["O", 0.2654, 0.4049, 0.5532], ["O", 0.1253, 0.5994, 0.1918], ["Ti", 0.3338, 0.0032, 0.6514], ["Ti", 0.5501, 0.303, 0.7223], ["O", 0.5722, 0.697, 0.6277], ["Ti", 0.0745, 0.921, 0.6463], ["O", 0.1929, 0.0243, 0.7187], ["O", 0.5058, 0.4477, 0.2792], ["O", 0.642, 0.8696, 0.8056], ["O", 0.8532, 0.9404, 0.0111], ["O", 0.6037, 0.6472, 0.2491], ["O", 0.9904, 0.041, 0.7394], ["Si", 0.3712, 0.2496, 0.8996], ["O", 0.3062, 0.9064, 0.97], ["O", 0.4169, 0.9412, 0.7761], ["O", 0.3402, 0.1514, 0.591], ["Ti", 0.9059, 0.3573, 0.9713], ["O", 0.9592, 0.8405, 0.6113], ["Si", 0.7966, 0.8192, 0.046], ["Si", 0.382, 0.9892, 0.8986], ["O", 0.1201, 0.2128, 0.509], ["Ti", 0.9004, 0.7804, 0.4909], ["O", 0.3976, 0.3354, 0.7968], ["O", 0.3212, 0.4778, 0.1653], ["O", 0.8444, 0.9009, 0.4065], ["O", 0.3716, 0.6938, 0.6687], ["O", 0.3262, 0.5318, 0.379], ["O", 0.8287, 0.4472, 0.8653], ["O", 0.6624, 0.8457, 0.0464], ["Si", 0.1078, 0.1, 0.4291], ["O", 0.13, 0.1484, 0.9496], ["O", 0.4856, 0.7802, 0.4133], ["Ti", 0.3937, 0.7972, 0.0518], ["Si", 0.236, 0.5816, 0.1146], ["O", 0.7856, 0.1703, 0.4155], ["O", 0.2125, 0.6356, 0.542], ["O", 0.5461, 0.1403, 0.7616], ["Si", 0.2391, 0.675, 0.6662], ["Si", 0.887, 0.1444, 0.762], ["O", 0.9626, 0.2354, 0.8209], ["Ti", 0.2922, 0.1812, 0.2472], ["O", 0.8002, 0.7199, 0.9503], ["O", 0.4617, 0.24, 0.9935], ["Si", 0.8424, 0.4169, 0.2225], ["O", 0.6158, 0.2717, 0.587], ["O", 0.1033, 0.9844, 0.5106], ["O", 0.6474, 0.9099, 0.2873], ["O", 0.7001, 0.0239, 0.6142], ["Ti", 0.1046, 0.1463, 0.8025], ["Ti", 0.5156, 0.1105, 0.0715], ["O", 0.6609, 0.1156, 0.0724], ["O", 0.8419, 0.1977, 0.6463], ["O", 0.2154, 0.5659, 0.7511], ["O", 0.0521, 0.3628, 0.0038], ["O", 0.1986, 0.2324, 0.1379], ["Ti", 0.4949, 0.6041, 0.7505], ["O", 0.3307, 0.1231, 0.8718], ["O", 0.8361, 0.7957, 0.1736], ["O", 0.4011, 0.5629, 0.8668], ["Ti", 0.7924, 0.0913, 0.9976], ["Si", 0.7207, 0.4738, 0.7952], ["O", 0.6529, 0.3545, 0.808], ["O", 0.8394, 0.0616, 0.2286], ["O", 0.5129, 0.4752, 0.6793], ["O", 0.2143, 0.0929, 0.3439], ["O", 0.5059, 0.9418, 0.5948], ["Ti", 0.0362, 0.578, 0.3127], ["O", 0.209, 0.5502, 0.9884], ["Si", 0.23, 0.5152, 0.4718], ["Si", 0.1541, 0.2666, 0.0162], ["O", 0.7879, 0.6875, 0.5157], ["Si", 0.8775, 0.1584, 0.3153], ["O", 0.8882, 0.2834, 0.2537], ["Ti", 0.455, 0.8017, 0.557], ["O", 0.9152, 0.5062, 0.2853], ["O", 0.1617, 0.7925, 0.6971], ["O", 0.8512, 0.4398, 0.0904], ["Ti", 0.7931, 0.917, 0.2698], ["O", 0.2589, 0.3258, 0.9485], ["O", 0.4176, 0.1079, 0.1903], ["Ti", 0.5898, 0.9905, 0.7123], ["O", 0.5017, 0.7399, 0.957], ["O", 0.45, 0.8498, 0.1775], ["O", 0.8693, 0.214, 0.0223], ["O", 0.4877, 0.999, 0.9743], ["O", 0.1199, 0.4896, 0.4091], ["O", 0.7907, 0.1032, 0.8442], ["O", 0.7471, 0.4978, 0.6633], ["Si", 0.3752, 0.4414, 0.2833], ["O", 0.997, 0.1152, 0.3613], ["O", 0.318, 0.8886, 0.5572], ["Ti", 0.55, 0.7991, 0.2758], ["O", 0.2991, 0.6999, 0.1089], ["O", 0.3395, 0.3092, 0.3125], ["O", 0.167, 0.268, 0.7369], ["Ti", 0.6488, 0.7582, 0.9158], ["O", 0.6251, 0.5313, 0.4413], ["O", 0.6374, 0.5922, 0.8325], ["Ti", 0.6823, 0.5967, 0.5602], ["O", 0.9992, 0.708, 0.3944]]}, "notes_on_the_results": {"known_limit": "Against 12 measured cases on GaN and SiC, ten of this method's conduction edges were within about 0.8 eV, as often high as low. MgO's was about 3 eV too low, and that of an oxide of Al and Ti 1.5 eV too high. So a change in the barrier for electrons between insulators was no better than predicting none. "}, "run_times": ["r²SCAN and HSE06 on the channel's crystal in our DFT code (8 atoms): 8 s on 16 vCPUs (Intel Xeon).", "melt, quench and vibrations of the glass with PET-MAD, 6 runs (105 atoms): 3,016 to 3,149 s each on 4 vCPUs (AMD EPYC).", "r²SCAN relaxation of the glass in our DFT code, 6 runs (105 atoms): 225 to 812 s each on 16 vCPUs (AMD EPYC, Intel Xeon).", "levels of the glass in our DFT code, once with HSE06 and twice with dielectric-dependent PBE0, 6 runs (105 atoms): 251 to 456 s each on 16 vCPUs (AMD EPYC, Intel Xeon).", "melt and quench of the insulator on the channel with PET-MAD, 10 runs (285 atoms): 754 to 2,300 s each on 16 vCPUs (AMD EPYC, Intel Xeon).", "r²SCAN relaxation of the stack in our DFT code, 10 runs (381 atoms): 159 to 376 s each on 16 vCPUs (AMD EPYC, Intel Xeon)."]}